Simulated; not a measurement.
{"material": "amorphous B₂Si₂O₇ on GaN", "family": "amorphous insulators on GaN and silicon carbide", "design": {"channel": "GaN", "host": "B", "guest": "Si", "share": 0.5, "nitrogen": 0}, "what": "one periodic stack of amorphous B₂Si₂O₇ and GaN(0001), with two interfaces", "formula": "Ga120B24H18N120O93Si24", "method": "Quenched from the melt with the learned potential PET-MAD, and partly relaxed in r²SCAN with the channel's inner planes held. The barriers use this stack's line-up, HSE06 edges for the channel, and dielectric-dependent PBE0 edges for the vibrating glass. The channel is two mirrored halves, whose backs are capped with hydrogen and face each other across a gap.", "check_against_measurements": {"summary": "Barriers for holes were compared with 18 photoemission values from three groups, mostly of simple oxides on GaN. A change of insulator within one group's values was 0.63 eV off, against 1.03 eV for predicting no change, but among the metal oxides alone it was hardly better than predicting no change. Barriers for electrons failed the same check (1.6 eV off, no better than no change), and oxynitrides, the interface's own dipole and the other properties are unchecked.", "properties": {"barrier for holes": {"bar": "missed, with an error in a change of 0.63 eV, where 0.5 was allowed and predicting no change gives 1.03", "least_change_taken_as_resolved": "0.65 eV"}}, "failed": {"barrier for electrons": "an error in a change of 1.63 eV, against a bar of 0.50 and 1.60 for predicting no change"}}, "known_limit": "Against 12 measured cases on GaN and SiC, ten of this method's conduction edges were within about 0.8 eV, as often high as low. MgO's was about 3 eV too low, and that of an oxide of Al and Ti 1.5 eV too high. So a change in the barrier for electrons between insulators was no better than predicting none.", "caveats": ["By our own rule, a cell is partly crystallised if its cations' strongest Bragg peak is over half a perfect crystal's. Glassy ones have 0.15 to 0.4 of it, and some lie between.", "The hybrid's gaps of these glasses can miss those of real films by about 2 eV either way. Silica's is 9.9 eV against a measured 8.9 (Afanas'ev and Stesmans, 2000), and MgO's barriers on GaN are 2.3 eV for holes and 0.1 for electrons, against a measured 1.2 and 2.8 (Supardan and colleagues, 2019)."], "against_photoemission": "This very pair wasn't compared. In the check's SiO₂ on GaN, the barrier for holes is within 0.1 eV of the median of 2 series of measurements (whose values span 1.2 eV). This design may miss by another amount.", "quench_ps": 13.8, "partly_crystallised": false, "strongest_bragg_peak_of_the_cations": 0.157, "barriers_ev": {"electrons": 3.58, "holes": 3.692}, "r2scan_gap_at_one_k_point_ev": 2.298, "largest_force_left_ev_angstrom": 0.143, "structure_from_learned_potential": {"lattice_angstrom": [[9.567, 5.524, 0.0], [-9.567, 5.524, 0.0], [0.0, 0.0, 47.419]], "sites_fractional": [["Ga", 0.0001, 0.5082, 0.5906], ["Ga", 0.1747, 0.8393, 0.5923], ["Ga", 0.9922, 0.0008, 0.5937], ["Ga", 0.1716, 0.3289, 0.5929], ["Ga", 0.33, 0.6629, 0.5918], ["Ga", 0.3353, 0.1671, 0.5892], ["Ga", 0.501, 0.5059, 0.5909], ["Ga", 0.6705, 0.8339, 0.5903], ["Ga", 0.5071, 0.001, 0.59], ["Ga", 0.6647, 0.3334, 0.5914], ["Ga", 0.8325, 0.6695, 0.5914], ["Ga", 0.8317, 0.1722, 0.5921], ["N", 0.1668, 0.6709, 0.5776], ["N", 0.3401, 0.002, 0.5771], ["N", 0.1641, 0.1593, 0.5781], ["N", 0.3303, 0.4984, 0.5776], ["N", 0.4979, 0.8302, 0.5789], ["N", 0.4986, 0.3373, 0.5775], ["N", 0.6686, 0.6685, 0.5766], ["N", 0.833, 0.0078, 0.5769], ["N", 0.6646, 0.169, 0.5769], ["N", 0.8321, 0.5005, 0.5786], ["N", 0.0044, 0.8375, 0.5799], ["N", 0.0046, 0.339, 0.5805], ["Ga", 0.1671, 0.6677, 0.5368], ["Ga", 0.334, 0.9999, 0.5364], ["Ga", 0.1655, 0.1652, 0.5371], ["Ga", 0.3326, 0.4994, 0.537], ["Ga", 0.4996, 0.8324, 0.5371], ["Ga", 0.4998, 0.3343, 0.5367], ["Ga", 0.6668, 0.6668, 0.5364], ["Ga", 0.8339, 0.0014, 0.5367], ["Ga", 0.6665, 0.1669, 0.5363], ["Ga", 0.8331, 0.5002, 0.537], ["Ga", 0.0011, 0.8348, 0.538], ["Ga", 0.001, 0.3338, 0.5379], ["N", 0.0, 0.5, 0.5234], ["N", 0.1667, 0.8333, 0.5234], ["N", 0.0, 0.0, 0.5234], ["N", 0.1667, 0.3333, 0.5234], ["N", 0.3333, 0.6667, 0.5234], ["N", 0.3333, 0.1667, 0.5234], ["N", 0.5, 0.5, 0.5234], ["N", 0.6667, 0.8333, 0.5234], ["N", 0.5, 0.0, 0.5234], ["N", 0.6667, 0.3333, 0.5234], ["N", 0.8333, 0.6667, 0.5234], ["N", 0.8333, 0.1667, 0.5234], ["Ga", 0.0, 0.5, 0.4822], ["Ga", 0.1667, 0.8333, 0.4822], ["Ga", 0.0, 0.0, 0.4822], ["Ga", 0.1667, 0.3333, 0.4822], ["Ga", 0.3333, 0.6667, 0.4822], ["Ga", 0.3333, 0.1667, 0.4822], ["Ga", 0.5, 0.5, 0.4822], ["Ga", 0.6667, 0.8333, 0.4822], ["Ga", 0.5, 0.0, 0.4822], ["Ga", 0.6667, 0.3333, 0.4822], ["Ga", 0.8333, 0.6667, 0.4822], ["Ga", 0.8333, 0.1667, 0.4822], ["N", 0.1667, 0.6667, 0.4687], ["N", 0.3333, 1.0, 0.4687], ["N", 0.1667, 0.1667, 0.4687], ["N", 0.3333, 0.5, 0.4687], ["N", 0.5, 0.8333, 0.4687], ["N", 0.5, 0.3333, 0.4687], ["N", 0.6667, 0.6667, 0.4687], ["N", 0.8333, 1.0, 0.4687], ["N", 0.6667, 0.1667, 0.4687], ["N", 0.8333, 0.5, 0.4687], ["N", 0.0, 0.8333, 0.4687], ["N", 1.0, 0.3333, 0.4687], ["Ga", 0.1667, 0.6667, 0.4274], ["Ga", 0.3333, 1.0, 0.4274], ["Ga", 0.1667, 0.1667, 0.4274], ["Ga", 0.3333, 0.5, 0.4274], ["Ga", 0.5, 0.8333, 0.4274], ["Ga", 0.5, 0.3333, 0.4274], ["Ga", 0.6667, 0.6667, 0.4274], ["Ga", 0.8333, 1.0, 0.4274], ["Ga", 0.6667, 0.1667, 0.4274], ["Ga", 0.8333, 0.5, 0.4274], ["Ga", 0.0, 0.8333, 0.4274], ["Ga", 1.0, 0.3333, 0.4274], ["N", 0.0, 0.5, 0.4139], ["N", 0.1667, 0.8333, 0.4139], ["N", 0.0, 0.0, 0.4139], ["N", 0.1667, 0.3333, 0.4139], ["N", 0.3333, 0.6667, 0.4139], ["N", 0.3333, 0.1667, 0.4139], ["N", 0.5, 0.5, 0.4139], ["N", 0.6667, 0.8333, 0.4139], ["N", 0.5, 0.0, 0.4139], ["N", 0.6667, 0.3333, 0.4139], ["N", 0.8333, 0.6667, 0.4139], ["N", 0.8333, 0.1667, 0.4139], ["Ga", 0.0, 0.5, 0.3726], ["Ga", 0.1667, 0.8333, 0.3726], ["Ga", 0.0, 0.0, 0.3726], ["Ga", 0.1667, 0.3333, 0.3726], ["Ga", 0.3333, 0.6667, 0.3726], ["Ga", 0.3333, 0.1667, 0.3726], ["Ga", 0.5, 0.5, 0.3726], ["Ga", 0.6667, 0.8333, 0.3726], ["Ga", 0.5, 0.0, 0.3726], ["Ga", 0.6667, 0.3333, 0.3726], ["Ga", 0.8333, 0.6667, 0.3726], ["Ga", 0.8333, 0.1667, 0.3726], ["N", 0.1667, 0.6667, 0.3591], ["N", 0.3333, 1.0, 0.3591], ["N", 0.1667, 0.1667, 0.3591], ["N", 0.3333, 0.5, 0.3591], ["N", 0.5, 0.8333, 0.3591], ["N", 0.5, 0.3333, 0.3591], ["N", 0.6667, 0.6667, 0.3591], ["N", 0.8333, 1.0, 0.3591], ["N", 0.6667, 0.1667, 0.3591], ["N", 0.8333, 0.5, 0.3591], ["N", 0.0, 0.8333, 0.3591], ["N", 1.0, 0.3333, 0.3591], ["H", 0.3333, 1.0, 0.3376], ["H", 0.1667, 0.1667, 0.3376], ["H", 0.3333, 0.5, 0.3376], ["H", 0.5, 0.8333, 0.3376], ["H", 0.6667, 0.6667, 0.3376], ["H", 0.6667, 0.1667, 0.3376], ["H", 0.8333, 0.5, 0.3376], ["H", 0.0, 0.8333, 0.3376], ["H", 1.0, 0.3333, 0.3376], ["Ga", 0.998, 0.4974, 0.9988], ["Ga", 0.1636, 0.8291, 0.0016], ["Ga", 0.9971, 0.991, 0.0009], ["Ga", 0.169, 0.328, 0.0008], ["Ga", 0.3288, 0.6638, 0.9978], ["Ga", 0.3339, 0.1657, 0.9992], ["Ga", 0.4989, 0.4983, 0.0001], ["Ga", 0.6652, 0.8307, 0.9985], ["Ga", 0.4966, 0.0008, 0.0055], ["Ga", 0.6578, 0.3293, 0.9983], ["Ga", 0.8288, 0.6644, 0.0006], ["Ga", 0.8254, 0.1609, 0.999], ["N", 0.1641, 0.6613, 0.0143], ["N", 0.3282, 0.9954, 0.0147], ["N", 0.1638, 0.157, 0.0141], ["N", 0.3332, 0.5019, 0.0131], ["N", 0.4976, 0.8317, 0.012], ["N", 0.4959, 0.3328, 0.0142], ["N", 0.6658, 0.6669, 0.0143], ["N", 0.831, 0.997, 0.0126], ["N", 0.6633, 0.1669, 0.0143], ["N", 0.8288, 0.4956, 0.0116], ["N", 0.9959, 0.8243, 0.015], ["N", 0.997, 0.3281, 0.0115], ["Ga", 0.1667, 0.6657, 0.0547], ["Ga", 0.3316, 0.9999, 0.0556], ["Ga", 0.1668, 0.1651, 0.0547], ["Ga", 0.334, 0.5009, 0.0542], ["Ga", 0.4996, 0.8314, 0.0545], ["Ga", 0.4996, 0.3334, 0.0546], ["Ga", 0.6668, 0.6666, 0.0548], ["Ga", 0.833, 0.9994, 0.0541], ["Ga", 0.6674, 0.1683, 0.0553], ["Ga", 0.8328, 0.4995, 0.0538], ["Ga", 0.9993, 0.8319, 0.0554], ["Ga", 0.9999, 0.3329, 0.0538], ["N", 0.0, 0.5, 0.0683], ["N", 0.1667, 0.8333, 0.0683], ["N", 0.0, 0.0, 0.0683], ["N", 0.1667, 0.3333, 0.0683], ["N", 0.3333, 0.6667, 0.0683], ["N", 0.3333, 0.1667, 0.0683], ["N", 0.5, 0.5, 0.0683], ["N", 0.6667, 0.8333, 0.0683], ["N", 0.5, 0.0, 0.0683], ["N", 0.6667, 0.3333, 0.0683], ["N", 0.8333, 0.6667, 0.0683], ["N", 0.8333, 0.1667, 0.0683], ["Ga", 0.0, 0.5, 0.1095], ["Ga", 0.1667, 0.8333, 0.1095], ["Ga", 0.0, 0.0, 0.1095], ["Ga", 0.1667, 0.3333, 0.1095], ["Ga", 0.3333, 0.6667, 0.1095], ["Ga", 0.3333, 0.1667, 0.1095], ["Ga", 0.5, 0.5, 0.1095], ["Ga", 0.6667, 0.8333, 0.1095], ["Ga", 0.5, 0.0, 0.1095], ["Ga", 0.6667, 0.3333, 0.1095], ["Ga", 0.8333, 0.6667, 0.1095], ["Ga", 0.8333, 0.1667, 0.1095], ["N", 0.1667, 0.6667, 0.123], ["N", 0.3333, 1.0, 0.123], ["N", 0.1667, 0.1667, 0.123], ["N", 0.3333, 0.5, 0.123], ["N", 0.5, 0.8333, 0.123], ["N", 0.5, 0.3333, 0.123], ["N", 0.6667, 0.6667, 0.123], ["N", 0.8333, 1.0, 0.123], ["N", 0.6667, 0.1667, 0.123], ["N", 0.8333, 0.5, 0.123], ["N", 0.0, 0.8333, 0.123], ["N", 1.0, 0.3333, 0.123], ["Ga", 0.1667, 0.6667, 0.1643], ["Ga", 0.3333, 1.0, 0.1643], ["Ga", 0.1667, 0.1667, 0.1643], ["Ga", 0.3333, 0.5, 0.1643], ["Ga", 0.5, 0.8333, 0.1643], ["Ga", 0.5, 0.3333, 0.1643], ["Ga", 0.6667, 0.6667, 0.1643], ["Ga", 0.8333, 1.0, 0.1643], ["Ga", 0.6667, 0.1667, 0.1643], ["Ga", 0.8333, 0.5, 0.1643], ["Ga", 0.0, 0.8333, 0.1643], ["Ga", 1.0, 0.3333, 0.1643], ["N", 0.0, 0.5, 0.1778], ["N", 0.1667, 0.8333, 0.1778], ["N", 0.0, 0.0, 0.1778], ["N", 0.1667, 0.3333, 0.1778], ["N", 0.3333, 0.6667, 0.1778], ["N", 0.3333, 0.1667, 0.1778], ["N", 0.5, 0.5, 0.1778], ["N", 0.6667, 0.8333, 0.1778], ["N", 0.5, 0.0, 0.1778], ["N", 0.6667, 0.3333, 0.1778], ["N", 0.8333, 0.6667, 0.1778], ["N", 0.8333, 0.1667, 0.1778], ["Ga", 0.0, 0.5, 0.2191], ["Ga", 0.1667, 0.8333, 0.2191], ["Ga", 0.0, 0.0, 0.2191], ["Ga", 0.1667, 0.3333, 0.2191], ["Ga", 0.3333, 0.6667, 0.2191], ["Ga", 0.3333, 0.1667, 0.2191], ["Ga", 0.5, 0.5, 0.2191], ["Ga", 0.6667, 0.8333, 0.2191], ["Ga", 0.5, 0.0, 0.2191], ["Ga", 0.6667, 0.3333, 0.2191], ["Ga", 0.8333, 0.6667, 0.2191], ["Ga", 0.8333, 0.1667, 0.2191], ["N", 0.1667, 0.6667, 0.2326], ["N", 0.3333, 1.0, 0.2326], ["N", 0.1667, 0.1667, 0.2326], ["N", 0.3333, 0.5, 0.2326], ["N", 0.5, 0.8333, 0.2326], ["N", 0.5, 0.3333, 0.2326], ["N", 0.6667, 0.6667, 0.2326], ["N", 0.8333, 1.0, 0.2326], ["N", 0.6667, 0.1667, 0.2326], ["N", 0.8333, 0.5, 0.2326], ["N", 0.0, 0.8333, 0.2326], ["N", 1.0, 0.3333, 0.2326], ["H", 0.3333, 1.0, 0.2541], ["H", 0.1667, 0.1667, 0.2541], ["H", 0.3333, 0.5, 0.2541], ["H", 0.5, 0.8333, 0.2541], ["H", 0.6667, 0.6667, 0.2541], ["H", 0.6667, 0.1667, 0.2541], ["H", 0.8333, 0.5, 0.2541], ["H", 0.0, 0.8333, 0.2541], ["H", 1.0, 0.3333, 0.2541], ["O", 0.7398, 0.5955, 0.7947], ["B", 0.6606, 0.7665, 0.8491], ["O", 0.899, 0.5767, 0.8856], ["O", 0.6502, 0.7989, 0.9604], ["B", 0.1168, 0.8378, 0.913], ["O", 0.5445, 0.5202, 0.9628], ["B", 0.5047, 0.2434, 0.9494], ["O", 0.1224, 0.6257, 0.6769], ["O", 0.5002, 0.0099, 0.7729], ["Si", 0.1736, 0.3407, 0.6571], ["O", 0.4872, 0.2595, 0.921], ["Si", 0.8215, 0.2385, 0.8479], ["O", 0.5138, 0.3015, 0.713], ["O", 0.5585, 0.8706, 0.7348], ["O", 0.9435, 0.0049, 0.6305], ["O", 0.6893, 0.864, 0.6275], ["B", 0.7374, 0.8766, 0.798], ["O", 0.2468, 0.2142, 0.726], ["O", 0.6323, 0.6467, 0.9139], ["B", 0.6191, 0.8067, 0.7212], ["O", 0.4027, 0.4143, 0.8928], ["B", 0.0713, 0.3729, 0.8195], ["Si", 0.7544, 0.2358, 0.7103], ["O", 0.4504, 0.5328, 0.7415], ["O", 0.635, 0.4546, 0.8801], ["B", 0.696, 0.4879, 0.8133], ["B", 0.8622, 0.7209, 0.6547], ["B", 0.0304, 0.6673, 0.7551], ["O", 0.3204, 0.4549, 0.6715], ["Si", 0.1445, 0.2488, 0.9375], ["O", 0.1636, 0.8107, 0.9631], ["O", 0.4007, 0.1559, 0.6275], ["Si", 0.7687, 0.4586, 0.8675], ["Si", 0.1351, 0.2269, 0.7458], ["O", 0.2124, 0.9327, 0.896], ["B", 0.0335, 0.3748, 0.909], ["O", 0.431, 0.2486, 0.7641], ["Si", 0.6959, 0.1074, 0.6522], ["O", 0.1322, 0.6974, 0.8582], ["O", 0.7098, 0.1356, 0.7381], ["O", 0.2125, 0.9537, 0.8461], ["B", 0.5927, 0.592, 0.7376], ["O", 0.7849, 0.5038, 0.8347], ["O", 0.4752, 0.9374, 0.8214], ["O", 0.8504, 0.8645, 0.7907], ["O", 0.4619, 0.3358, 0.6601], ["Si", 0.3115, 0.5461, 0.7457], ["O", 0.8189, 0.6773, 0.6288], ["O", 0.3193, 0.8425, 0.7022], ["Si", 0.8889, 0.7417, 0.7929], ["Si", 0.1584, 0.6712, 0.9514], ["B", 0.0342, 0.6409, 0.6588], ["O", 0.0423, 0.5901, 0.6318], ["O", 0.2996, 0.6705, 0.9592], ["O", 0.0804, 0.6876, 0.7283], ["O", 0.5013, 0.5465, 0.6276], ["O", 0.5937, 0.589, 0.6798], ["Si", 0.1952, 0.6857, 0.7076], ["B", 0.5853, 0.013, 0.8384], ["O", 0.6356, 0.3163, 0.9605], ["B", 0.3401, 0.9738, 0.7017], ["O", 0.0875, 0.2599, 0.8165], ["Si", 0.841, 0.141, 0.9342], ["O", 0.2038, 0.2821, 0.6284], ["O", 0.9672, 0.7389, 0.7641], ["O", 0.3899, 0.148, 0.9643], ["O", 0.0208, 0.528, 0.9603], ["B", 0.254, 0.0158, 0.8719], ["O", 0.7519, 0.3778, 0.7188], ["O", 0.76, 0.1289, 0.9628], ["O", 0.6626, 0.5195, 0.7355], ["O", 0.8648, 0.1393, 0.8652], ["O", 0.2191, 0.7687, 0.8074], ["O", 0.409, 0.0973, 0.8073], ["Si", 0.5592, 0.5431, 0.887], ["O", 0.7891, 0.2112, 0.6274], ["O", 0.0797, 0.2311, 0.6813], ["O", 0.3002, 0.2616, 0.8104], ["O", 0.9977, 0.8251, 0.9226], ["O", 0.0056, 0.9422, 0.9645], ["O", 0.3605, 0.0396, 0.6762], ["O", 0.119, 0.1532, 0.7761], ["B", 0.461, 0.0137, 0.7998], ["O", 0.9808, 0.1357, 0.9423], ["B", 0.1709, 0.2264, 0.8009], ["O", 0.9898, 0.7694, 0.82], ["O", 0.821, 0.7017, 0.9581], ["Si", 0.6234, 0.9956, 0.7576], ["O", 0.3372, 0.1559, 0.8741], ["O", 0.2832, 0.6342, 0.6293], ["O", 0.6274, 0.8094, 0.6928], ["O", 0.6371, 0.3492, 0.629], ["O", 0.2397, 0.8817, 0.6296], ["O", 0.6583, 0.8059, 0.8215], ["O", 0.0509, 0.58, 0.7729], ["B", 0.509, 0.2883, 0.6396], ["O", 0.962, 0.7002, 0.6677], ["Si", 0.0567, 0.6082, 0.8856], ["O", 0.146, 0.376, 0.92], ["O", 0.1319, 0.707, 0.9154], ["Si", 0.4693, 0.4865, 0.6588], ["O", 0.9489, 0.3565, 0.8299], ["O", 0.763, 0.3109, 0.8692], ["O", 0.0896, 0.418, 0.6462], ["O", 0.6619, 0.1633, 0.6815], ["Si", 0.7391, 0.9958, 0.879], ["O", 0.9121, 0.2846, 0.7002], ["O", 0.3417, 0.0398, 0.7259], ["B", 0.6422, 0.401, 0.7224], ["O", 0.2161, 0.1834, 0.918], ["O", 0.5705, 0.3692, 0.8108], ["O", 0.8989, 0.289, 0.9171], ["O", 0.5916, 0.9705, 0.8653], ["O", 0.6719, 0.7344, 0.7359], ["O", 0.8119, 0.7896, 0.6713], ["O", 0.6917, 0.1366, 0.8275], ["Si", 0.192, 0.6268, 0.7914], ["B", 0.9924, 0.2232, 0.7023], ["B", 0.6789, 0.7307, 0.6806], ["Si", 0.3816, 0.2002, 0.7322], ["Si", 0.373, 0.0088, 0.6437], ["O", 0.2636, 0.5942, 0.7176], ["O", 0.1726, 0.5045, 0.8126], ["O", 0.9925, 0.1627, 0.7278], ["Si", 0.1377, 0.7982, 0.8327], ["O", 0.7843, 0.033, 0.6614], ["O", 0.0667, 0.471, 0.8876], ["O", 0.2279, 0.3107, 0.9661], ["O", 0.5713, 0.6331, 0.8584], ["O", 0.7064, 0.9598, 0.7815], ["Si", 0.6516, 0.6642, 0.9479], ["O", 0.7506, 0.8626, 0.8685], ["O", 0.1881, 0.3898, 0.7534], ["O", 0.3207, 0.6518, 0.7708], ["B", 0.1525, 0.5534, 0.6383], ["Si", 0.3652, 0.2554, 0.9019], ["B", 0.9463, 0.8282, 0.9491], ["O", 0.7433, 0.0144, 0.9125], ["Si", 0.4278, 0.2451, 0.7978], ["B", 0.8109, 0.9619, 0.6399], ["O", 0.526, 0.0155, 0.636]]}, "structure_after_r2scan": {"lattice_angstrom": [[9.567, 5.524, 0.0], [-9.567, 5.524, 0.0], [0.0, 0.0, 47.419]], "sites_fractional": [["Ga", 0.0013, 0.5083, 0.5914], ["Ga", 0.1759, 0.8395, 0.5923], ["Ga", 0.9925, 0.9998, 0.5935], ["Ga", 0.1732, 0.3284, 0.5927], ["Ga", 0.3292, 0.661, 0.5918], ["Ga", 0.3357, 0.1672, 0.5899], ["Ga", 0.5019, 0.5049, 0.5913], ["Ga", 0.6702, 0.8329, 0.5902], ["Ga", 0.5073, 0.0011, 0.5899], ["Ga", 0.6654, 0.3333, 0.5913], ["Ga", 0.8333, 0.6692, 0.592], ["Ga", 0.8329, 0.1719, 0.5924], ["N", 0.1673, 0.6708, 0.5778], ["N", 0.3408, 0.003, 0.5773], ["N", 0.1645, 0.1583, 0.578], ["N", 0.3325, 0.4979, 0.5776], ["N", 0.4976, 0.8296, 0.5791], ["N", 0.499, 0.336, 0.5778], ["N", 0.6694, 0.6674, 0.5769], ["N", 0.8328, 0.007, 0.5771], ["N", 0.6663, 0.1688, 0.5772], ["N", 0.8333, 0.5004, 0.5789], ["N", 0.0049, 0.8367, 0.58], ["N", 0.0059, 0.3391, 0.5808], ["Ga", 0.167, 0.6676, 0.5369], ["Ga", 0.3341, 0.0003, 0.5364], ["Ga", 0.1657, 0.1649, 0.537], ["Ga", 0.3331, 0.4993, 0.537], ["Ga", 0.4994, 0.8323, 0.5371], ["Ga", 0.4997, 0.3341, 0.5369], ["Ga", 0.667, 0.6664, 0.5366], ["Ga", 0.8339, 0.0015, 0.5368], ["Ga", 0.6668, 0.167, 0.5364], ["Ga", 0.8334, 0.5003, 0.5372], ["Ga", 0.001, 0.8345, 0.538], ["Ga", 0.0012, 0.334, 0.538], ["N", 0.0, 0.5, 0.5234], ["N", 0.1667, 0.8333, 0.5234], ["N", 0.0, 0.0, 0.5234], ["N", 0.1667, 0.3333, 0.5234], ["N", 0.3333, 0.6667, 0.5234], ["N", 0.3333, 0.1667, 0.5234], ["N", 0.5, 0.5, 0.5234], ["N", 0.6667, 0.8333, 0.5234], ["N", 0.5, 0.0, 0.5234], ["N", 0.6667, 0.3333, 0.5234], ["N", 0.8333, 0.6667, 0.5234], ["N", 0.8333, 0.1667, 0.5234], ["Ga", 0.0, 0.5, 0.4822], ["Ga", 0.1667, 0.8333, 0.4822], ["Ga", 0.0, 0.0, 0.4822], ["Ga", 0.1667, 0.3333, 0.4822], ["Ga", 0.3333, 0.6667, 0.4822], ["Ga", 0.3333, 0.1667, 0.4822], ["Ga", 0.5, 0.5, 0.4822], ["Ga", 0.6667, 0.8333, 0.4822], ["Ga", 0.5, 0.0, 0.4822], ["Ga", 0.6667, 0.3333, 0.4822], ["Ga", 0.8333, 0.6667, 0.4822], ["Ga", 0.8333, 0.1667, 0.4822], ["N", 0.1667, 0.6667, 0.4687], ["N", 0.3333, 1.0, 0.4687], ["N", 0.1667, 0.1667, 0.4687], ["N", 0.3333, 0.5, 0.4687], ["N", 0.5, 0.8333, 0.4687], ["N", 0.5, 0.3333, 0.4687], ["N", 0.6667, 0.6667, 0.4687], ["N", 0.8333, 1.0, 0.4687], ["N", 0.6667, 0.1667, 0.4687], ["N", 0.8333, 0.5, 0.4687], ["N", 0.0, 0.8333, 0.4687], ["N", 1.0, 0.3333, 0.4687], ["Ga", 0.1667, 0.6667, 0.4274], ["Ga", 0.3333, 1.0, 0.4274], ["Ga", 0.1667, 0.1667, 0.4274], ["Ga", 0.3333, 0.5, 0.4274], ["Ga", 0.5, 0.8333, 0.4274], ["Ga", 0.5, 0.3333, 0.4274], ["Ga", 0.6667, 0.6667, 0.4274], ["Ga", 0.8333, 1.0, 0.4274], ["Ga", 0.6667, 0.1667, 0.4274], ["Ga", 0.8333, 0.5, 0.4274], ["Ga", 0.0, 0.8333, 0.4274], ["Ga", 1.0, 0.3333, 0.4274], ["N", 0.0, 0.5, 0.4139], ["N", 0.1667, 0.8333, 0.4139], ["N", 0.0, 0.0, 0.4139], ["N", 0.1667, 0.3333, 0.4139], ["N", 0.3333, 0.6667, 0.4139], ["N", 0.3333, 0.1667, 0.4139], ["N", 0.5, 0.5, 0.4139], ["N", 0.6667, 0.8333, 0.4139], ["N", 0.5, 0.0, 0.4139], ["N", 0.6667, 0.3333, 0.4139], ["N", 0.8333, 0.6667, 0.4139], ["N", 0.8333, 0.1667, 0.4139], ["Ga", 0.0, 0.5, 0.3726], ["Ga", 0.1667, 0.8333, 0.3726], ["Ga", 0.0, 0.0, 0.3726], ["Ga", 0.1667, 0.3333, 0.3726], ["Ga", 0.3333, 0.6667, 0.3726], ["Ga", 0.3333, 0.1667, 0.3726], ["Ga", 0.5, 0.5, 0.3726], ["Ga", 0.6667, 0.8333, 0.3726], ["Ga", 0.5, 0.0, 0.3726], ["Ga", 0.6667, 0.3333, 0.3726], ["Ga", 0.8333, 0.6667, 0.3726], ["Ga", 0.8333, 0.1667, 0.3726], ["N", 0.1667, 0.6667, 0.3591], ["N", 0.3333, 1.0, 0.3591], ["N", 0.1667, 0.1667, 0.3591], ["N", 0.3333, 0.5, 0.3591], ["N", 0.5, 0.8333, 0.3591], ["N", 0.5, 0.3333, 0.3591], ["N", 0.6667, 0.6667, 0.3591], ["N", 0.8333, 1.0, 0.3591], ["N", 0.6667, 0.1667, 0.3591], ["N", 0.8333, 0.5, 0.3591], ["N", 0.0, 0.8333, 0.3591], ["N", 1.0, 0.3333, 0.3591], ["H", 0.3333, 1.0, 0.3376], ["H", 0.1667, 0.1667, 0.3376], ["H", 0.3333, 0.5, 0.3376], ["H", 0.5, 0.8333, 0.3376], ["H", 0.6667, 0.6667, 0.3376], ["H", 0.6667, 0.1667, 0.3376], ["H", 0.8333, 0.5, 0.3376], ["H", 0.0, 0.8333, 0.3376], ["H", 1.0, 0.3333, 0.3376], ["Ga", 0.0024, 0.5018, 0.9986], ["Ga", 0.1639, 0.8325, 0.0026], ["Ga", 0.9974, 0.9933, 0.0006], ["Ga", 0.1764, 0.3292, 0.0015], ["Ga", 0.3326, 0.6716, 0.9984], ["Ga", 0.3381, 0.1692, 0.9988], ["Ga", 0.4995, 0.5005, 0.9997], ["Ga", 0.6641, 0.8353, 0.9992], ["Ga", 0.4943, 0.014, 0.0013], ["Ga", 0.6652, 0.3355, 0.9991], ["Ga", 0.8295, 0.6677, 0.0013], ["Ga", 0.8289, 0.1646, 0.9996], ["N", 0.1661, 0.665, 0.0145], ["N", 0.3262, 0.9989, 0.0153], ["N", 0.1644, 0.1568, 0.0143], ["N", 0.3357, 0.5069, 0.0131], ["N", 0.4987, 0.8423, 0.0114], ["N", 0.4994, 0.336, 0.0138], ["N", 0.6657, 0.6696, 0.0144], ["N", 0.8327, 0.9997, 0.0129], ["N", 0.6665, 0.1705, 0.0139], ["N", 0.8343, 0.5011, 0.0121], ["N", 0.9959, 0.8276, 0.015], ["N", 0.0034, 0.3324, 0.011], ["Ga", 0.1668, 0.6661, 0.0549], ["Ga", 0.3324, 0.0002, 0.0556], ["Ga", 0.1667, 0.1645, 0.0549], ["Ga", 0.3345, 0.502, 0.0544], ["Ga", 0.4996, 0.8344, 0.0538], ["Ga", 0.4997, 0.3337, 0.0544], ["Ga", 0.6665, 0.667, 0.0549], ["Ga", 0.8333, 0.9996, 0.0543], ["Ga", 0.6665, 0.1673, 0.0549], ["Ga", 0.8336, 0.5002, 0.0541], ["Ga", 0.9994, 0.8325, 0.0555], ["Ga", 0.0006, 0.3335, 0.0538], ["N", 0.0, 0.5, 0.0683], ["N", 0.1667, 0.8333, 0.0683], ["N", 0.0, 0.0, 0.0683], ["N", 0.1667, 0.3333, 0.0683], ["N", 0.3333, 0.6667, 0.0683], ["N", 0.3333, 0.1667, 0.0683], ["N", 0.5, 0.5, 0.0683], ["N", 0.6667, 0.8333, 0.0683], ["N", 0.5, 0.0, 0.0683], ["N", 0.6667, 0.3333, 0.0683], ["N", 0.8333, 0.6667, 0.0683], ["N", 0.8333, 0.1667, 0.0683], ["Ga", 0.0, 0.5, 0.1095], ["Ga", 0.1667, 0.8333, 0.1095], ["Ga", 0.0, 0.0, 0.1095], ["Ga", 0.1667, 0.3333, 0.1095], ["Ga", 0.3333, 0.6667, 0.1095], ["Ga", 0.3333, 0.1667, 0.1095], ["Ga", 0.5, 0.5, 0.1095], ["Ga", 0.6667, 0.8333, 0.1095], ["Ga", 0.5, 0.0, 0.1095], ["Ga", 0.6667, 0.3333, 0.1095], ["Ga", 0.8333, 0.6667, 0.1095], ["Ga", 0.8333, 0.1667, 0.1095], ["N", 0.1667, 0.6667, 0.123], ["N", 0.3333, 1.0, 0.123], ["N", 0.1667, 0.1667, 0.123], ["N", 0.3333, 0.5, 0.123], ["N", 0.5, 0.8333, 0.123], ["N", 0.5, 0.3333, 0.123], ["N", 0.6667, 0.6667, 0.123], ["N", 0.8333, 1.0, 0.123], ["N", 0.6667, 0.1667, 0.123], ["N", 0.8333, 0.5, 0.123], ["N", 0.0, 0.8333, 0.123], ["N", 1.0, 0.3333, 0.123], ["Ga", 0.1667, 0.6667, 0.1643], ["Ga", 0.3333, 1.0, 0.1643], ["Ga", 0.1667, 0.1667, 0.1643], ["Ga", 0.3333, 0.5, 0.1643], ["Ga", 0.5, 0.8333, 0.1643], ["Ga", 0.5, 0.3333, 0.1643], ["Ga", 0.6667, 0.6667, 0.1643], ["Ga", 0.8333, 1.0, 0.1643], ["Ga", 0.6667, 0.1667, 0.1643], ["Ga", 0.8333, 0.5, 0.1643], ["Ga", 0.0, 0.8333, 0.1643], ["Ga", 1.0, 0.3333, 0.1643], ["N", 0.0, 0.5, 0.1778], ["N", 0.1667, 0.8333, 0.1778], ["N", 0.0, 0.0, 0.1778], ["N", 0.1667, 0.3333, 0.1778], ["N", 0.3333, 0.6667, 0.1778], ["N", 0.3333, 0.1667, 0.1778], ["N", 0.5, 0.5, 0.1778], ["N", 0.6667, 0.8333, 0.1778], ["N", 0.5, 0.0, 0.1778], ["N", 0.6667, 0.3333, 0.1778], ["N", 0.8333, 0.6667, 0.1778], ["N", 0.8333, 0.1667, 0.1778], ["Ga", 0.0, 0.5, 0.2191], ["Ga", 0.1667, 0.8333, 0.2191], ["Ga", 0.0, 0.0, 0.2191], ["Ga", 0.1667, 0.3333, 0.2191], ["Ga", 0.3333, 0.6667, 0.2191], ["Ga", 0.3333, 0.1667, 0.2191], ["Ga", 0.5, 0.5, 0.2191], ["Ga", 0.6667, 0.8333, 0.2191], ["Ga", 0.5, 0.0, 0.2191], ["Ga", 0.6667, 0.3333, 0.2191], ["Ga", 0.8333, 0.6667, 0.2191], ["Ga", 0.8333, 0.1667, 0.2191], ["N", 0.1667, 0.6667, 0.2326], ["N", 0.3333, 1.0, 0.2326], ["N", 0.1667, 0.1667, 0.2326], ["N", 0.3333, 0.5, 0.2326], ["N", 0.5, 0.8333, 0.2326], ["N", 0.5, 0.3333, 0.2326], ["N", 0.6667, 0.6667, 0.2326], ["N", 0.8333, 1.0, 0.2326], ["N", 0.6667, 0.1667, 0.2326], ["N", 0.8333, 0.5, 0.2326], ["N", 0.0, 0.8333, 0.2326], ["N", 1.0, 0.3333, 0.2326], ["H", 0.3333, 1.0, 0.2541], ["H", 0.1667, 0.1667, 0.2541], ["H", 0.3333, 0.5, 0.2541], ["H", 0.5, 0.8333, 0.2541], ["H", 0.6667, 0.6667, 0.2541], ["H", 0.6667, 0.1667, 0.2541], ["H", 0.8333, 0.5, 0.2541], ["H", 0.0, 0.8333, 0.2541], ["H", 1.0, 0.3333, 0.2541], ["O", 0.7877, 0.612, 0.7968], ["B", 0.7137, 0.7785, 0.8509], ["O", 0.9521, 0.6002, 0.8769], ["O", 0.654, 0.8057, 0.9611], ["B", 0.1111, 0.8371, 0.9115], ["O", 0.5473, 0.5263, 0.9625], ["B", 0.5346, 0.2382, 0.9508], ["O", 0.1429, 0.6324, 0.6768], ["O", 0.5524, 0.0267, 0.7801], ["Si", 0.1792, 0.3298, 0.6576], ["O", 0.4984, 0.2428, 0.923], ["Si", 0.8705, 0.2526, 0.8525], ["O", 0.5342, 0.2913, 0.7163], ["O", 0.5896, 0.8717, 0.7419], ["O", 0.9423, 0.9979, 0.6304], ["O", 0.6888, 0.8498, 0.6276], ["B", 0.7921, 0.8933, 0.801], ["O", 0.263, 0.1955, 0.7264], ["O", 0.645, 0.6614, 0.9148], ["B", 0.6454, 0.8029, 0.7283], ["O", 0.4443, 0.4165, 0.8918], ["B", 0.1054, 0.3786, 0.8207], ["Si", 0.7735, 0.228, 0.7116], ["O", 0.4673, 0.5148, 0.7393], ["O", 0.6954, 0.4811, 0.8882], ["B", 0.7095, 0.4966, 0.8126], ["B", 0.8723, 0.7164, 0.6553], ["B", 0.0726, 0.6797, 0.7557], ["O", 0.326, 0.4415, 0.6722], ["Si", 0.1895, 0.2705, 0.9417], ["O", 0.1655, 0.8198, 0.9639], ["O", 0.4016, 0.1532, 0.6288], ["Si", 0.8028, 0.4671, 0.8682], ["Si", 0.1518, 0.2138, 0.7453], ["O", 0.1899, 0.933, 0.8927], ["B", 0.0794, 0.3958, 0.9137], ["O", 0.433, 0.2173, 0.7665], ["Si", 0.6998, 0.1, 0.6534], ["O", 0.2019, 0.7127, 0.8592], ["O", 0.7378, 0.1364, 0.7405], ["O", 0.259, 0.9603, 0.8446], ["B", 0.6112, 0.5797, 0.7399], ["O", 0.7651, 0.4696, 0.8356], ["O", 0.518, 0.9588, 0.829], ["O", 0.9072, 0.8804, 0.7956], ["O", 0.4793, 0.3331, 0.6629], ["Si", 0.3316, 0.5333, 0.7435], ["O", 0.8275, 0.6681, 0.6297], ["O", 0.356, 0.8404, 0.7009], ["Si", 0.9384, 0.7519, 0.7951], ["Si", 0.1667, 0.6846, 0.9519], ["B", 0.0494, 0.6426, 0.6593], ["O", 0.0463, 0.5794, 0.6331], ["O", 0.3081, 0.6848, 0.9596], ["O", 0.1195, 0.699, 0.7286], ["O", 0.5071, 0.5323, 0.6286], ["O", 0.5957, 0.5899, 0.6816], ["Si", 0.2252, 0.6873, 0.7068], ["B", 0.6356, 0.0255, 0.8444], ["O", 0.6606, 0.3339, 0.9606], ["B", 0.3635, 0.9668, 0.7019], ["O", 0.1069, 0.2584, 0.8162], ["Si", 0.885, 0.1555, 0.9374], ["O", 0.2075, 0.2793, 0.6278], ["O", 0.0129, 0.7534, 0.7655], ["O", 0.4391, 0.1315, 0.9688], ["O", 0.0301, 0.5387, 0.9599], ["B", 0.2712, 0.017, 0.8707], ["O", 0.7747, 0.3723, 0.7196], ["O", 0.7813, 0.1379, 0.9622], ["O", 0.6865, 0.5128, 0.7371], ["O", 0.9198, 0.1554, 0.8689], ["O", 0.2728, 0.7743, 0.807], ["O", 0.4862, 0.1415, 0.8141], ["Si", 0.5997, 0.5531, 0.8888], ["O", 0.7944, 0.2021, 0.6286], ["O", 0.0895, 0.2116, 0.6809], ["O", 0.3107, 0.2415, 0.8124], ["O", 0.9923, 0.8165, 0.9229], ["O", 0.0048, 0.9444, 0.9638], ["O", 0.3632, 0.0302, 0.677], ["O", 0.1373, 0.1483, 0.7763], ["B", 0.519, 0.0423, 0.8069], ["O", 0.0278, 0.1736, 0.9517], ["B", 0.187, 0.2175, 0.8014], ["O", 0.037, 0.7593, 0.8215], ["O", 0.8224, 0.7038, 0.9592], ["Si", 0.6652, 0.005, 0.7625], ["O", 0.3595, 0.155, 0.8752], ["O", 0.2819, 0.6146, 0.6287], ["O", 0.6584, 0.8107, 0.7], ["O", 0.6413, 0.3398, 0.6292], ["O", 0.2468, 0.8773, 0.6294], ["O", 0.7083, 0.8224, 0.824], ["O", 0.0907, 0.5895, 0.7731], ["B", 0.5162, 0.2837, 0.6408], ["O", 0.9783, 0.7034, 0.668], ["Si", 0.1033, 0.6256, 0.8848], ["O", 0.1924, 0.4041, 0.9267], ["O", 0.1482, 0.7234, 0.9153], ["Si", 0.4783, 0.48, 0.6603], ["O", 0.9962, 0.3753, 0.8349], ["O", 0.8084, 0.3258, 0.873], ["O", 0.0922, 0.4085, 0.6498], ["O", 0.6732, 0.1558, 0.6835], ["Si", 0.8005, 0.0064, 0.8822], ["O", 0.9275, 0.2693, 0.7006], ["O", 0.369, 0.0276, 0.727], ["B", 0.664, 0.3927, 0.7244], ["O", 0.2416, 0.1997, 0.9187], ["O", 0.576, 0.4091, 0.8042], ["O", 0.9441, 0.2995, 0.919], ["O", 0.6493, 0.9806, 0.8705], ["O", 0.6859, 0.7213, 0.7431], ["O", 0.8201, 0.7821, 0.6722], ["O", 0.7431, 0.1453, 0.8323], ["Si", 0.2324, 0.629, 0.7906], ["B", 0.0056, 0.2054, 0.7024], ["B", 0.6917, 0.7283, 0.6838], ["Si", 0.3984, 0.1841, 0.7338], ["Si", 0.3769, 0.0053, 0.6443], ["O", 0.2856, 0.5881, 0.7161], ["O", 0.2083, 0.505, 0.8116], ["O", 0.0076, 0.1447, 0.7278], ["Si", 0.192, 0.802, 0.8328], ["O", 0.78, 0.0167, 0.662], ["O", 0.1116, 0.4917, 0.8924], ["O", 0.2782, 0.3104, 0.9702], ["O", 0.6242, 0.6432, 0.8595], ["O", 0.7646, 0.9779, 0.784], ["Si", 0.6569, 0.6721, 0.9489], ["O", 0.8086, 0.8735, 0.8701], ["O", 0.2047, 0.3785, 0.7506], ["O", 0.3518, 0.6415, 0.769], ["B", 0.1537, 0.5398, 0.6394], ["Si", 0.3902, 0.2565, 0.9026], ["B", 0.9464, 0.8273, 0.9493], ["O", 0.816, 0.0229, 0.9158], ["Si", 0.4515, 0.2516, 0.7995], ["B", 0.8091, 0.9503, 0.6399], ["O", 0.531, 0.0144, 0.6372]]}, "definitions": "The barrier for holes is the channel's valence edge less the insulator's, and that for electrons is the insulator's conduction edge less the channel's. By our own rule, the glass's valence edge passes over one filled level for every 20 anions, which in oxides usually puts it 0.2 to 0.7 eV under the highest, and with nitrogen can put it further. Its conduction edge passes over up to as many empty levels that are spread over fewer than ten atoms.", "run_times": ["r²SCAN and HSE06 on the channel's crystal (4 atoms): 11 s on 16 vCPUs (Intel Xeon).", "melt, quench and vibrations of the glass with PET-MAD, 6 runs (121 atoms): 1,122 to 1,188 s each on 4 vCPUs (Intel Xeon).", "r²SCAN relaxation of the glass in the DFT code, 6 runs (121 atoms): 136 to 361 s each on 16 vCPUs (AMD EPYC, Intel Xeon).", "levels of the glass in the DFT code, once with HSE06 and twice with dielectric-dependent PBE0, 6 runs (121 atoms): 180 to 384 s each on 16 vCPUs (AMD EPYC, Intel Xeon).", "melt and quench of the insulator on the channel with PET-MAD, 10 runs (309 atoms): 1,429 to 2,361 s each on 16 vCPUs (AMD EPYC).", "r²SCAN relaxation of the stack in the DFT code, 10 runs (399 atoms): 293 to 725 s each on 16 vCPUs (AMD EPYC, Intel Xeon)."]}